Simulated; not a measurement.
{"formula": "MnRhSn", "space_group": "P6_3/mmc", "property": "relaxed structure and formation energy", "method": {"name": "r²SCAN", "program": "dft", "known_error": "On magnetic metals in our tests, it missed measured formation enthalpies by 0.08 eV per atom and volumes by 2% on average. Its competing phases and elements may have used any of our builds. Put on one zero, their energies agreed within 0.13 meV per atom in nine of ten, but about one magnetic run in fifty ended in another state."}, "notes": ["A learned potential took the relaxation's first steps, and DFT finished it. No distortion of lower symmetry was looked for, except any that an order of spins or orbitals brings, so the crystal may be unstable against one.", "The values with spin–orbit coupling rest on a further run, with no atom moved and the spins started along c. All the others leave it out.", "The hull is built from a list of measured and predicted phases of these elements, in the same method. Most of those were relaxed by a learned potential and then loosely by DFT, which in a few left the potential's cell as it was.", "In our tests the cohesive energies of 22 transition metals missed by 0.4 eV per atom on average, and a compound carries its elements' errors in proportion.", "The states at the Fermi level are averaged over about 0.1 eV.", "The formation energy is relative to antiferromagnetic δ-Mn (lower in r²SCAN than its usual form), fcc Rh and grey Sn.", "r²SCAN puts grey tin, the reference for Sn, about 0.1 eV per atom too far below white tin, the metal (against the real difference in Mehl et al., arXiv:2010.07168). So a metal's formation energy can be about 0.1 eV too high for each Sn atom, as our fit to measured intermetallics also finds, with a wide scatter. That changes its energy above the hull only where elemental Sn is a competing phase.", "r²SCAN can give a metal moments that are too large, or that the real one lacks, and can choose the wrong order.", "r²SCAN's large moments on Mn made several metals' volumes over 5% too large in our tests."], "caution": "Some of these results are doubtful; see the notes after them.", "structure": {"cell": {"a": 4.521, "c": 5.63}, "sites": [["Mn", "2a", 0, 0, 0], ["Rh", "2c", "1/3", "2/3", 0.25], ["Sn", "2d", "1/3", "2/3", 0.75]], "relaxed_in": "r²SCAN", "before_relaxation": {"source": "a calculated one from the Alexandria database", "space_group": "P6_3/mmc", "cell": {"a": 4.544, "c": 5.591}, "sites": [["Mn", "2a", 0, 0, 0], ["Rh", "2c", "1/3", "2/3", 0.25], ["Sn", "2d", "1/3", "2/3", 0.75]]}}, "values": {"formation_energy_eV_per_atom": -0.399, "energy_above_hull_meV_per_atom": 27, "cohesive_energy_eV_per_atom": 4.38, "band_gap_eV": 0.0, "states_at_fermi_level_per_eV_per_atom": 0.38, "unenhanced_sommerfeld_coefficient_mJ_per_K2_per_mol_of_atoms": 0.89, "density_g_per_cm3": 9.22, "volume_Å3_per_atom": 16.61, "magnetic_order": "ferromagnetic", "kind_of_order_is_decided_in_this_method": true, "net_moment_μB_per_formula_unit": 4.11, "formation_energy_with_spin_orbit_eV_per_atom": -0.395, "band_gap_with_spin_orbit_eV": 0.0, "states_at_fermi_level_with_spin_orbit_per_eV_per_atom": 0.37, "dimensions_of_bonding": 3, "is_polar": false, "nearest_neighbours_Å": {"Rh–Sn": 2.61, "Mn–Mn": 2.81}, "neighbours": {"Mn": "2 Mn at 2.81 Å, 6 Rh at 2.97 Å and 6 Sn at 2.97 Å", "Rh": "5 Sn (3 at 2.61 and 2 at 2.81 Å) and 6 Mn at 2.97 Å", "Sn": "5 Rh (3 at 2.61 and 2 at 2.81 Å) and 6 Mn at 2.97 Å"}, "shortest_distances_of_other_pairs_Å": {"Rh–Rh": 3.84, "Sn–Sn": 3.84}, "lowest_mixture_of_other_formulas": [{"formula": "Mn2RhSn", "space_group": "I-4m2", "share_of_atoms": 0.533, "formation_energy_eV_per_atom": -0.347, "structure_is_from": "our own calculations"}, {"formula": "Rh2MnSn", "space_group": "Fm-3m", "share_of_atoms": 0.267, "formation_energy_eV_per_atom": -0.597, "structure_is_from": "the Materials Project"}, {"formula": "RhSn2", "space_group": "Fm-3m", "share_of_atoms": 0.2, "formation_energy_eV_per_atom": -0.407, "structure_is_by_analogy": true}], "energy_above_that_mixture_meV_per_atom": 27}, "notes_on_the_results": {"notes": ["Learned potentials relaxed some other structures of this formula and put them higher, and DFT didn't calculate them, so one may still be lower."]}, "run_times": {"relaxation_and_ground_state": ["The learned potential PET-OMat, first guess at the structure, which DFT may not use (6 atoms): 9 s on 4 vCPUs (AMD EPYC).", "r²SCAN single point, 10 runs (spin-polarised): from 6 s (6 atoms, 100 k-points) to 37 s (12 atoms, 324 k-points, light settings) on 4 vCPUs (AMD EPYC), summing to 2.6 min.", "r²SCAN single point, 6 runs (spin-polarised): from 10 s (12 atoms, 350 k-points, light settings) to 43 s (24 atoms, 324 k-points) on 16 vCPUs (AMD EPYC), summing to 2.2 min.", "r²SCAN relaxation (6 atoms, 448 k-points, spin-polarised, 5 steps): 15 s on 4 vCPUs (AMD EPYC).", "r²SCAN relaxation, 6 runs (spin-polarised): from 8 s (6 atoms, 1,089 k-points, 5 steps) to 88 s (24 atoms, 324 k-points, 5 steps) on 16 vCPUs (AMD EPYC), summing to 2.8 min.", "r²SCAN single point with band energies (6 atoms, 1,296 k-points, bands at 201 k-points, spin-polarised): 10 s on 16 vCPUs (AMD EPYC).", "r²SCAN single point with density of states (6 atoms, 245 k-points, 1,960-point k-mesh for the density of states, spin-polarised): 14 s on 4 vCPUs (AMD EPYC).", "r²SCAN+SOC single point with density of states (6 atoms, 245 k-points, 1,960-point k-mesh for the density of states): 15 s on 16 vCPUs (AMD EPYC).", "Together these used 99 vCPU-minutes."]}}